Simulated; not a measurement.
{"formula": "Ba2TiVS6", "space_group": "C2/m", "property": "electric field gradients and quadrupole couplings", "method": {"name": "r²SCAN", "program": "dft", "known_error": "In our tests on 74 crystals, none a known magnet or with a U, 83 quadrupole couplings lay typically 10% from the measured ones, but small ones can be far off, and in four salts with nearly degenerate d orbitals Fe's Mössbauer splittings were mostly 1.6 to 3 times too large."}, "notes": ["The gradients are for atoms at rest. Vzz is the tensor's principal value of largest size. A coupling is the size of eQVzz/h, for the isotope's tabulated quadrupole moment Q (Stone, IAEA, INDC(NDS)-0833, 2021). A site's number counts its element's sites in the structure's order.", "The gradients are those of the magnetic state, whose order, uneven filling of the orbitals or slight distortion can give a site a gradient or an asymmetry that the structure's symmetry forbids. Where it makes a site's atoms differ, the largest is given. An NQR line leaves out the hyperfine field of that order, which would split it.", "The remaining notes are on the crystal's structure and ground state.", "r²SCAN can choose the wrong magnetic order, or give one to a crystal that really has none."], "caution": "Some of these results are doubtful; see the notes after them.", "values": {"sites": {"Ba1": {"Vzz_1e21_V_per_m2": 3.04, "asymmetry": 0.65, "isotope": "137Ba", "quadrupole_coupling_size_MHz": 17.4, "highest_NQR_line_MHz": 9.27}, "Ba2": {"Vzz_1e21_V_per_m2": 4.23, "asymmetry": 0.04, "isotope": "137Ba", "quadrupole_coupling_size_MHz": 24.1, "highest_NQR_line_MHz": 12.1}, "Ba3": {"Vzz_1e21_V_per_m2": 5.12, "asymmetry": 0.24, "isotope": "137Ba", "quadrupole_coupling_size_MHz": 29.2, "highest_NQR_line_MHz": 14.8}, "Ba4": {"Vzz_1e21_V_per_m2": 2.72, "asymmetry": 0.89, "isotope": "137Ba", "quadrupole_coupling_size_MHz": 15.5, "highest_NQR_line_MHz": 8.71}, "Ba5": {"Vzz_1e21_V_per_m2": 1.69, "asymmetry": 0.76, "isotope": "137Ba", "quadrupole_coupling_size_MHz": 9.62, "highest_NQR_line_MHz": 5.25}, "Ba6": {"Vzz_1e21_V_per_m2": -3.92, "asymmetry": 0.68, "isotope": "137Ba", "quadrupole_coupling_size_MHz": 22.4, "highest_NQR_line_MHz": 12.0}, "Ba7": {"Vzz_1e21_V_per_m2": 5.38, "asymmetry": 0.1, "isotope": "137Ba", "quadrupole_coupling_size_MHz": 30.7, "highest_NQR_line_MHz": 15.4}, "Ba8": {"Vzz_1e21_V_per_m2": 2.32, "asymmetry": 0.35, "isotope": "137Ba", "quadrupole_coupling_size_MHz": 13.3, "highest_NQR_line_MHz": 6.77}, "Ti1": {"Vzz_1e21_V_per_m2": -2.91, "asymmetry": 0.02, "isotope": "49Ti", "quadrupole_coupling_size_MHz": 17.4, "highest_NQR_line_MHz": 3.72}, "Ti2": {"Vzz_1e21_V_per_m2": -2.72, "asymmetry": 0.6, "isotope": "49Ti", "quadrupole_coupling_size_MHz": 16.3, "highest_NQR_line_MHz": 3.35}, "Ti3": {"Vzz_1e21_V_per_m2": 0.59, "asymmetry": 0.3, "isotope": "49Ti", "quadrupole_coupling_size_MHz": 3.5, "highest_NQR_line_MHz": 0.744}, "Ti4": {"Vzz_1e21_V_per_m2": -1.77, "asymmetry": 0.84, "isotope": "49Ti", "quadrupole_coupling_size_MHz": 10.6, "highest_NQR_line_MHz": 2.1}, "Ti5": {"Vzz_1e21_V_per_m2": -2.92, "asymmetry": 0.36, "isotope": "49Ti", "quadrupole_coupling_size_MHz": 17.4, "highest_NQR_line_MHz": 3.68}, "V1": {"Vzz_1e21_V_per_m2": 6.57, "asymmetry": 0.04, "Vzz_axis": "at 48° to its shortest bond (to S)", "isotope": "51V", "quadrupole_coupling_size_MHz": 8.26, "highest_NQR_line_MHz": 1.77}, "V2": {"Vzz_1e21_V_per_m2": 3.17, "asymmetry": 0.12, "Vzz_axis": "at 17° to its shortest bond (to S)", "isotope": "51V", "quadrupole_coupling_size_MHz": 3.99, "highest_NQR_line_MHz": 0.853}, "V3": {"Vzz_1e21_V_per_m2": -1.95, "asymmetry": 0.98, "isotope": "51V", "quadrupole_coupling_size_MHz": 2.45, "highest_NQR_line_MHz": 0.471}, "V4": {"Vzz_1e21_V_per_m2": -4.65, "asymmetry": 0.07, "Vzz_axis": "at 76° to its shortest bond (to S)", "isotope": "51V", "quadrupole_coupling_size_MHz": 5.84, "highest_NQR_line_MHz": 1.25}, "S1": {"Vzz_1e21_V_per_m2": 3.78, "asymmetry": 0.31, "isotope": "33S", "quadrupole_coupling_size_MHz": 6.35, "highest_NQR_line_MHz": 3.22}, "S2": {"Vzz_1e21_V_per_m2": -4.97, "asymmetry": 0.64, "isotope": "33S", "quadrupole_coupling_size_MHz": 8.33, "highest_NQR_line_MHz": 4.44}, "S3": {"Vzz_1e21_V_per_m2": -3.26, "asymmetry": 0.91, "isotope": "33S", "quadrupole_coupling_size_MHz": 5.47, "highest_NQR_line_MHz": 3.09}, "S4": {"Vzz_1e21_V_per_m2": 3.44, "asymmetry": 0.15, "isotope": "33S", "quadrupole_coupling_size_MHz": 5.78, "highest_NQR_line_MHz": 2.9}, "S5": {"Vzz_1e21_V_per_m2": 2.34, "asymmetry": 0.58, "isotope": "33S", "quadrupole_coupling_size_MHz": 3.93, "highest_NQR_line_MHz": 2.07}, "S6": {"Vzz_1e21_V_per_m2": 4.97, "asymmetry": 0.05, "isotope": "33S", "quadrupole_coupling_size_MHz": 8.34, "highest_NQR_line_MHz": 4.17}, "S7": {"Vzz_1e21_V_per_m2": -2.94, "asymmetry": 0.63, "isotope": "33S", "quadrupole_coupling_size_MHz": 4.93, "highest_NQR_line_MHz": 2.62}, "S8": {"Vzz_1e21_V_per_m2": -3.47, "asymmetry": 0.97, "isotope": "33S", "quadrupole_coupling_size_MHz": 5.82, "highest_NQR_line_MHz": 3.33}, "S9": {"Vzz_1e21_V_per_m2": -3.37, "asymmetry": 0.53, "isotope": "33S", "quadrupole_coupling_size_MHz": 5.66, "highest_NQR_line_MHz": 2.96}, "S10": {"Vzz_1e21_V_per_m2": -4.64, "asymmetry": 0.68, "isotope": "33S", "quadrupole_coupling_size_MHz": 7.79, "highest_NQR_line_MHz": 4.19}, "S11": {"Vzz_1e21_V_per_m2": 3.92, "asymmetry": 0.3, "isotope": "33S", "quadrupole_coupling_size_MHz": 6.58, "highest_NQR_line_MHz": 3.34}, "S12": {"Vzz_1e21_V_per_m2": 3.88, "asymmetry": 0.39, "isotope": "33S", "quadrupole_coupling_size_MHz": 6.51, "highest_NQR_line_MHz": 3.34}, "S13": {"Vzz_1e21_V_per_m2": 4.32, "asymmetry": 0.07, "isotope": "33S", "quadrupole_coupling_size_MHz": 7.25, "highest_NQR_line_MHz": 3.63}, "S14": {"Vzz_1e21_V_per_m2": 4.0, "asymmetry": 0.36, "isotope": "33S", "quadrupole_coupling_size_MHz": 6.71, "highest_NQR_line_MHz": 3.43}, "S15": {"Vzz_1e21_V_per_m2": 5.77, "asymmetry": 0.68, "isotope": "33S", "quadrupole_coupling_size_MHz": 9.68, "highest_NQR_line_MHz": 5.2}, "S16": {"Vzz_1e21_V_per_m2": 6.21, "asymmetry": 0.75, "isotope": "33S", "quadrupole_coupling_size_MHz": 10.4, "highest_NQR_line_MHz": 5.68}}}, "structure": {"cell": {"a": 30.667, "b": 6.784, "c": 22.914, "beta": 130.36}, "sites": [["Ba", "4i", 0.047, 0, 0.7362], ["Ba", "4i", 0.0935, 0, 0.5254], ["Ba", "4i", 0.1541, 0, 0.2195], ["Ba", "4i", 0.2013, 0, 0.0203], ["Ba", "4i", 0.3002, 0, 0.4852], ["Ba", "4i", 0.3438, 0, 0.2877], ["Ba", "4i", 0.4016, 0, 0.9674], ["Ba", "4i", 0.449, 0, 0.76], ["Ti", "2a", 0, 0, 0], ["Ti", "2d", 0, 0.5, 0.5], ["Ti", "4i", 0.1184, 0, 0.3723], ["Ti", "4i", 0.2583, 0, 0.7502], ["Ti", "4i", 0.3729, 0, 0.1151], ["V", "4i", 0.0246, 0, 0.8989], ["V", "4i", 0.2057, 0, 0.8268], ["V", "4i", 0.2769, 0, 0.6377], ["V", "4i", 0.4802, 0, 0.608], ["S", "4i", 0.0437, 0, 0.2389], ["S", "4i", 0.0943, 0, 0.0384], ["S", "4i", 0.1533, 0, 0.7043], ["S", "4i", 0.2062, 0, 0.5081], ["S", "4i", 0.2896, 0, 0.9937], ["S", "4i", 0.3469, 0, 0.7861], ["S", "4i", 0.4088, 0, 0.47], ["S", "4i", 0.4574, 0, 0.2606], ["S", "8j", 0.025, 0.2452, 0.0943], ["S", "8j", 0.0296, 0.2554, 0.5972], ["S", "8j", 0.0805, 0.2529, 0.3947], ["S", "8j", 0.0828, 0.2454, 0.8969], ["S", "8j", 0.1669, 0.2494, 0.8436], ["S", "8j", 0.1714, 0.2479, 0.3554], ["S", "8j", 0.2238, 0.2419, 0.6548], ["S", "8j", 0.2263, 0.2695, 0.1563]], "relaxed_in": "r²SCAN", "starting_structure": "a calculated one from the Alexandria database"}, "ground_state": {"method": "r²SCAN", "program": "dft", "energy_above_hull_meV_per_atom": 55, "magnetic_order": "ferromagnetic", "kind_of_order_is_decided_in_this_method": false}, "notes_on_the_results": {"notes": ["By Löwdin's projections, V1's d orbitals hold 3.63 electrons, and dxy + dx²−y² − (dxz + dyz)/2 − dz² is +0.45, with z along the axis of Vzz; V2's d orbitals hold 3.68 electrons, and dxy + dx²−y² − (dxz + dyz)/2 − dz² is −0.04, with z along the axis of Vzz; V4's d orbitals hold 3.63 electrons, and dxy + dx²−y² − (dxz + dyz)/2 − dz² is −0.36, with z along the axis of Vzz. These counts move charge from anions to cations, so they compare only between sites with like neighbours, and to about 0.03 electron. A positive imbalance makes Vzz more positive, but uneven p orbitals, which aren't counted, often outweigh it.", "Where the asymmetry is near 1, Vzz's sign and axis say little.", "The remaining notes are on the crystal's structure and ground state.", "The crystal's relaxation began in space group R-3m with 20 atoms in the primitive cell, and didn't keep that symmetry.", "Another structure of this formula, one from the Materials Project in space group P-3m1, lies 27 meV per atom below the crystal.", "The magnetic order is undecided, since the lowest states are too close to rank with confidence.", "Calculated moments can open a gap as narrow as this crystal's in one that is really a metal, as r²SCAN's do in TaSe₂, though a real gap may also be wider."]}, "run_times": {"this_property": ["r²SCAN single point with electric field gradients (80 atoms, 81 k-points, spin-polarised): 8.2 min on 32 vCPUs (Intel Xeon).", "r²SCAN single point with electric field gradients (80 atoms, 36 k-points, spin-polarised): 4.3 min on 16 vCPUs (AMD EPYC).", "r²SCAN single point (80 atoms, 60 k-points, spin-polarised): 29 min on 16 vCPUs (Intel Xeon).", "Together these used 13 vCPU-hours."]}}